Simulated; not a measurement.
{"formula": "CsRbIn2I6", "space_group": "R3", "property": "orbital make-up of the electronic states", "method": {"name": "r²SCAN+rVV10, with Löwdin's projections of the states", "program": "our DFT code", "known_error": "In our tests on 61 crystals, our DFT code and VASP agreed within 0.05 eV on a centre and 1 point on a share nine times in ten, but another choice of orbitals often changes a share by 10 to 60% of itself, and typically moves a centre by 0.1 eV, or by 0.3 for an early metal's d and 0.7 for a metal's p."}, "notes": ["Our DFT code projects the states on free atoms' orbitals, made orthogonal by Löwdin's method, and our own script averages over energy, so counts and shares are approximate.", "A shell's centre is the mean energy of the middle 80% of its filled states, over all its element's atoms, and its marks are the means around their 10% and 90% points. Its count includes its share of the bonds, so a formally empty shell has one too.", "Energies are from the valence-band top, and states are counted down to −17 eV. A shell may have gaps between its marks, so its centre is a mean and needn't be a level. Weight in a distant band can pull a mark far out, and the centre too.", "The shares of the highest filled and the lowest empty state are means over any states that are degenerate with them. Those within 0.3 eV can differ, since a flatter band nearby can outweigh that state.", "The rest of the states lies in shells that aren't named, such as most elements' outer s, or in no orbital, as between the atoms. Most metals' empty p shells aren't projected on, so their neighbours' counts and shares take in part of that weight.", "The empty d shell of Cs isn't projected on, so the other atoms' shares take in part of that weight.", "These states are calculated without spin–orbit coupling, which would split Cs 5p, I 5p, In 5p and Rb 4p."], "caution": "The crystal's structure or ground state is in some doubt; see the notes after the results.", "structure": {"cell": {"a": 8.686, "c": 20.298}, "sites": [["Cs", "3a", 0, 0, 0], ["Rb", "3a", 0, 0, 0.4945], ["In", "3a", 0, 0, 0.2521], ["In", "3a", 0, 0, 0.7526], ["I", "9b", 0.0197, 0.4536, 0.002], ["I", "9b", 0.1096, 0.7551, 0.8364]], "relaxed_in": "r²SCAN+rVV10", "starting_structure": "a calculated one from the Alexandria database"}, "values": {"filled_shells": {"Cs 5p": {"electrons_per_atom": 6.0, "centre_eV": -8.55, "lower_mark_eV": -8.6, "upper_mark_eV": -8.5}, "Rb 4p": {"electrons_per_atom": 6.0, "centre_eV": -11.37, "lower_mark_eV": -11.4, "upper_mark_eV": -11.3}, "In 5s": {"electrons_per_atom": 1.5, "centre_eV": -4.39, "lower_mark_eV": -8.8, "upper_mark_eV": -0.3}, "In 5p": {"electrons_per_atom": 1.5, "centre_eV": null, "lower_mark_eV": null, "upper_mark_eV": -2.2}, "I 5p": {"electrons_per_atom": 5.4, "centre_eV": -2.4, "lower_mark_eV": -4.2, "upper_mark_eV": -1.5}}, "shares_within_0.3_eV_of_the_valence_band_top_percent": {"I 5p": 51, "In 5s": 40, "In 5p": 4, "the rest": 5}, "shares_within_0.3_eV_of_the_conduction_band_bottom_percent": {"In 5s": 38, "I 5p": 34, "In 5p": 18, "the rest": 9}, "shares_of_the_highest_filled_state_percent": {"I 5p": 53, "In 5s": 40, "In 5p": 3, "the rest": 4}, "shares_of_the_lowest_empty_state_percent": {"In 5s": 38, "I 5p": 32, "In 5p": 21, "the rest": 9}}, "ground_state": {"method": "r²SCAN+rVV10", "program": "our DFT code", "energy_above_hull_meV_per_atom": 33, "magnetic_order": "none"}, "notes_on_the_results": {"notes": ["Part of In 5p lies far down, among the s bands, which pull its lower mark down to −12.8 eV, and can pull its centre too, which comes out at −5.76 eV, so neither is given as a value.", "The highest energy at which Cs 5p holds most of the states is −8.52 eV, and the next band begins 1.70 eV above that. The highest energy at which Rb 4p holds most of the states is −11.32 eV, and the next band begins 2.70 eV above that.", "The remaining notes are on the crystal's structure and ground state.", "In r²SCAN+rVV10, a gap as narrow as this crystal's is often half the real one, or less."]}, "run_times": {"this_property": ["Our DFT code, r²SCAN+rVV10 single point with density of states (10 atoms, 4×4×4 k-mesh, 8×8×8 k-mesh for the density of states): 84 s on 16 vCPUs (Intel Xeon)."]}}